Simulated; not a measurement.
{"formula": "C14H14S2", "space_group": "P2_1/c", "property": "effective masses", "method": {"name": "r²SCAN+rVV10 without spin–orbit coupling or phonons, as the bare bands' conductivity masses, averaged over each edge's carriers at 300 K", "program": "The DFT code and BoltzTraP2 26.3.1"}, "notes": ["A carrier's mass is the harmonic mean over directions.", "The distance to the next band is the least at one k-point, among the states within 0.1 eV of the edge.", "A density-of-states mass gives the effective density of states at 300 K, and can lie under the conductivity mass where a band isn't parabolic.", "Coordinates of k are in the reciprocal axes of the conventional cell.", "The remaining notes are on the crystal's structure and ground state.", "In a crystal of molecules, the gap in r²SCAN+rVV10 was typically 35 to 45% narrower than by G₀W₀ in our tests."], "values": {"electron_mass_mₑ": 3.5, "electron_masses_by_direction_mₑ": {"at 11° from a": 2.6, "along b": 3.9, "at 11° from the normal to the ab plane": 4.5}, "electron_density_of_states_mass_mₑ": 3.0, "effective_density_of_conduction_states_at_300_K_per_cm3": 1.3e+20, "conduction_bottom_at": "zone-boundary point k = (0.5, 0, 0)", "distance_to_the_next_conduction_band_eV": 0.0, "hole_mass_mₑ": 3.4, "hole_masses_by_direction_mₑ": {"along c": 1.6, "normal to the bc plane": 5.7, "along b": 10}, "hole_density_of_states_mass_mₑ": 5.1, "effective_density_of_valence_states_at_300_K_per_cm3": 2.8e+20, "valence_top_at": "zone-boundary point k = (0.5, 0, 0)", "distance_to_the_next_valence_band_eV": 0.0}, "structure": {"cell": {"a": 5.81, "b": 7.243, "c": 13.881, "beta": 97.09}, "sites": [["C", "4e", 0.0387, 0.0384, 0.3309], ["C", "4e", 0.0685, 0.0287, 0.233], ["C", "4e", 0.1092, 0.0567, 0.0139], ["C", "4e", 0.206, 0.5311, 0.9017], ["C", "4e", 0.2692, 0.5515, 0.7056], ["C", "4e", 0.4053, 0.6122, 0.8742], ["C", "4e", 0.4372, 0.6227, 0.777], ["H", "4e", 0.0653, 0.5852, 0.3202], ["H", "4e", 0.0716, 0.1816, 0.0532], ["H", "4e", 0.1177, 0.6014, 0.1488], ["H", "4e", 0.1866, 0.0993, 0.9496], ["H", "4e", 0.1826, 0.5241, 0.9779], ["H", "4e", 0.4067, 0.1851, 0.7441], ["H", "4e", 0.4644, 0.1682, 0.571], ["S", "4e", 0.3357, 0.5723, 0.5857]], "relaxed_in": "r²SCAN+rVV10", "starting_structure": "a measured one from the Crystallography Open Database"}, "ground_state": {"method": "r²SCAN+rVV10", "program": "dft", "energy_above_hull_meV_per_atom": 135, "magnetic_order": "none"}, "notes_on_the_results": {"notes": ["The remaining notes are on the crystal's structure and ground state.", "Its volume ends 6% smaller than in the measured structure from which it began. The calculation leaves out thermal and zero-point expansion."], "on_the_method": {"known_error": "We have no test on crystals of molecules or on bands as narrow as its electrons' and holes', whose masses depend strongly on the functional, and whose real carriers often hop as small polarons."}}, "run_times": {"this_property": ["r²SCAN+rVV10 single point with band energies, 7 runs (60 atoms, 16 k-points): from 8 s (bands at 1 k-point) to 87 s (bands at 258 k-points) on 16 vCPUs, summing to 4.8 min.", "BoltzTraP2, band interpolation and Boltzmann transport (60 atoms, 10 bands, 500 irreducible k-points): 15 s on 4 vCPUs (AMD EPYC).", "Together these used 78 vCPU-minutes."]}}